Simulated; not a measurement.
{"formula": "NiAuBi2", "space_group": "P-3m1", "property": "orbital make-up of the electronic states", "method": {"name": "r²SCAN, with Löwdin's projections of the states", "program": "our DFT code", "known_error": "In our tests on 61 crystals, our DFT code and VASP agreed within 0.05 eV on a centre and 1 point on a share nine times in ten, but another choice of orbitals often changes a share by 10 to 60% of itself, and typically moves a centre by 0.1 eV, or by 0.3 for an early metal's d and 0.7 for a metal's p."}, "notes": ["Our DFT code projects the states on free atoms' orbitals, made orthogonal by Löwdin's method, and our own script averages over energy, so counts and shares are approximate.", "A shell's centre is the mean energy of the middle 80% of its filled states, over all its element's atoms, and its marks are the means around their 10% and 90% points. Its count includes its share of the bonds, so a formally empty shell has one too.", "Energies are from the Fermi level, and states are counted down to −12 eV, or −17 for Bi 6s and Bi 6p. A shell may have gaps between its marks, so its centre is a mean and needn't be a level. Weight in a distant band can pull a mark far out, and the centre too.", "Densities of states are of both spins, and are converged to about 5%, except beside narrow peaks and in dips. Those at the Fermi level are averaged over about 0.1 eV, so beside a steep edge they take in its tail.", "The rest of the states lies in shells that aren't named, such as most elements' outer s, or in no orbital, as between the atoms. Most metals' empty p shells aren't projected on, so their neighbours' counts and shares take in part of that weight.", "These states are calculated without spin–orbit coupling, which would split Au 5d and Bi 6p."], "values": {"filled_shells": {"Ni 3d": {"electrons_per_atom": 9.0, "centre_eV": -1.63, "lower_mark_eV": -3.0, "upper_mark_eV": -0.8}, "Au 5d": {"electrons_per_atom": 9.7, "centre_eV": -4.69, "lower_mark_eV": -5.5, "upper_mark_eV": -3.1}, "Bi 6s": {"electrons_per_atom": 1.9, "centre_eV": -11.02, "lower_mark_eV": -12.6, "upper_mark_eV": -4.9}, "Bi 6p": {"electrons_per_atom": 3.3, "centre_eV": -3.35, "lower_mark_eV": -6.3, "upper_mark_eV": -0.7}}, "states_at_the_fermi_level_per_eV_per_atom": 0.43, "mean_states_per_eV_per_atom_in_ranges_from_the_fermi_level": {"−1.5 to 0 eV": 1.01, "−0.3 to 0 eV": 0.57, "0 to 0.3 eV": 0.35, "0 to 1.5 eV": 0.4}, "shares_at_the_fermi_level_percent": {"Bi 6p": 50, "Ni 3d": 28, "Au 5d": 6, "Bi 6s": 4, "the rest": 11}, "states_at_the_fermi_level_per_eV_per_atom_of_its_element": {"Ni 3d": 0.49, "Au 5d": 0.11, "Bi 6s": 0.037, "Bi 6p": 0.44}}, "structure": {"cell": {"a": 4.36, "c": 5.457}, "sites": [["Ni", "1a", 0, 0, 0], ["Au", "1b", 0, 0, 0.5], ["Bi", "2d", "1/3", "2/3", 0.2098]], "relaxed_in": "r²SCAN", "starting_structure": "a calculated one, made by putting other elements into a structure from the Materials Project or the Crystallography Open Database and relaxing it with the learned potential PET-OMat"}, "ground_state": {"method": "r²SCAN", "program": "our DFT code", "energy_above_hull_meV_per_atom": 0, "magnetic_order": "none"}, "notes_on_the_results": {"notes": ["Within 1.5 eV of the Fermi level the density of states, per eV and atom and averaged over about 0.1 eV, is highest (2.57) at the lower end of that range. Within 1.5 eV of the Fermi level it is lowest (0.27) at +0.35 eV."]}, "run_times": {"this_property": ["Our DFT code, r²SCAN single point with density of states (4 atoms, 700 k-points, 3,468-point k-mesh for the density of states): 30 s on 4 vCPUs (AMD EPYC)."]}}